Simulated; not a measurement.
{"material": "amorphous SiO₂/largely crystalline HfO₂ with an oxide layer of 75% Na and 25% Ti", "family": "dipole layers between amorphous silica and largely crystalline hafnia", "design": {"dopant": "Ti", "codopant": "Na", "share": 75}, "added_cations_1e14_per_cm2": {"Na": 5.44, "Ti": 1.81}, "method": "Learned potentials made this structure. NEP89 quenched the two films, and PET-MAD relaxed them, and then, with every mass set to 25 u, melted the middle of the stack at 5000 K, held it at 3200 K for 4.5 ps, cooled it to 1400 K in 9 ps and then to 100 K, and relaxed it. r²SCAN at 500 eV (PAW, Γ point, dipole correction) then relaxed it for up to 12 steps, towards 0.12 eV/Å. Atoms tagged 0 stayed where the potentials put them, and those tagged 2 moved as one body. The undoped stacks' and crystalline oxides' values were calculated beforehand in the DFT code, with the same PAW files. A threshold shift is the vacuum step of a blank, which is the same stack with a layer of HfO₂, less this stack's.", "check_against_measurements": "This method missed its check: for six elements, differences between mean shifts were 0.32 V off, where 0.25 was allowed and predicting no change gives 0.44. That supports a large change's direction, and not its size. The other quantities are unchecked. No measured shift was compared for Na. Measured with Ti alone, in other stacks: about +0.25 V for 1 nm of its oxide (Maeng et al., Applied Physics Letters 96, 082905, 2010).", "limits": "There is no silicon channel, gate metal or fixed charge, and the layer was put at the interface by hand. The potentials have no explicit long-range electrostatics. PET-MAD's energies favour large dipoles more than r²SCAN's do, so it probably exaggerates differences between layers. The slab's free faces can set its gap. The melt's height is fixed by an assumed volume for each oxide, which the added thickness mostly repeats.", "note": "This is one small glass. Its step scatters from glass to glass by 0.6 to 1.2 V, depending on the layer, so only the mean of many is a prediction. A state's shares are as the DFT code divides it among the atoms, and another division would give other shares.", "zero_of_the_shifts": "The blank only adds HfO₂ to HfO₂, which should shift nothing, yet its vacuum step lies 0.26 ± 0.05 V from that of the stack with no layer, for an unknown cause. So the zero of these shifts is unsure by about that much, and those from the blank were mostly more negative than the measured ones.", "threshold_shift_of_all_cells_V": {"mean": -1.309, "standard_error": 0.075, "cells": 128, "mean_from_the_stack_with_no_layer": -1.045}, "r2SCAN": {"vacuum_step_hafnia_less_silica_eV": -0.525, "slab_gap_eV": 2.765, "highest_filled_state_shares": {"O": 0.95, "Si": 0.0, "Hf": 0.05, "Na": 0.0, "Ti": 0.0}, "lowest_empty_state_shares": {"O": 0.2, "Si": 0.01, "Hf": 0.01, "Na": 0.0, "Ti": 0.78}, "threshold_shift_V": -1.102, "largest_force_left_eV_per_angstrom": 0.316, "dopants": {"Na": {"effective_coordination_number": 4.36, "oxygen_bond_angstrom": 2.401, "share_of_its_oxygens_on_Si": 0.67, "share_of_its_oxygens_on_Hf": 0.42}, "Ti": {"effective_coordination_number": 4.49, "oxygen_bond_angstrom": 1.882, "share_of_its_oxygens_on_Si": 0.33, "share_of_its_oxygens_on_Hf": 0.67}}, "Si_O_Si_bridges": 44, "oxygens_on_one_Si": 9, "O_O_bonds": 0}, "structure_from_the_learned_potentials": {"cell_angstrom": [10.5, 10.5, 28.0], "elements": "O O O Si O Si Si Si O O O O O O Si O Si Si O O O O O O Si O Si O O Si Si Si O Si O O O Si Si O O O O O O O O Si O O O Si O Si O O O O O O Si O Si O Si O Si O Si O Si O O O O O O O Hf O O O O O O Hf Hf Hf O Hf O Hf O O Hf O O O O O O O O O O Hf O O Hf O O O O Hf O Hf Hf O O O O Hf O Hf O O Hf O O O Hf Hf O O Hf Hf Hf Hf O Hf Hf O O Hf Na O O Ti O O Ti Na O Na Na Na Na O O", "tags": "101000111111111001111000110001010101111100111011101011100000001001110000112112112122122211111222121211211222112211112222212112211111212222212221111111111111111", "positions_angstrom": [[5.769, 8.042, 11.486], [4.009, 0.845, 5.715], [10.069, 0.559, 11.842], [4.506, 9.771, 5.83], [3.148, 3.468, 6.183], [2.521, 4.906, 6.779], [3.446, 5.009, 9.73], [8.551, 3.038, 9.171], [5.003, 10.392, 12.281], [8.937, 6.369, 10.935], [8.941, 2.59, 12.893], [9.798, 8.441, 12.312], [2.133, 4.573, 10.558], [7.57, 10.112, 11.833], [4.324, 1.389, 11.934], [4.399, 2.02, 8.075], [7.486, 9.611, 6.022], [5.358, 2.612, 9.282], [2.81, 1.375, 11.634], [5.354, 1.723, 10.651], [6.773, 9.043, 14.425], [7.993, 0.663, 5.88], [10.472, 0.589, 6.265], [8.596, 8.468, 5.607], [6.075, 9.622, 11.348], [6.404, 5.734, 10.85], [9.773, 7.464, 6.163], [3.448, 8.718, 5.119], [9.188, 4.302, 8.293], [7.499, 9.532, 15.726], [3.411, 1.947, 6.778], [7.869, 5.233, 11.318], [0.634, 7.739, 5.274], [10.077, 2.246, 11.794], [2.069, 1.305, 7.436], [8.396, 8.308, 16.345], [0.645, 6.005, 12.215], [9.138, 9.736, 11.536], [1.593, 4.66, 12.118], [8.042, 3.829, 10.619], [2.666, 6.396, 6.071], [0.243, 10.16, 8.66], [8.986, 9.171, 9.995], [4.62, 3.93, 9.925], [0.786, 3.237, 12.327], [9.349, 5.873, 6.09], [5.88, 9.852, 9.746], [10.28, 7.123, 11.442], [0.578, 7.731, 10.135], [8.902, 1.745, 8.159], [6.858, 2.834, 8.794], [9.834, 4.478, 6.804], [3.964, 6.379, 10.443], [8.382, 3.743, 13.915], [9.887, 2.473, 10.213], [1.863, 9.152, 6.959], [10.144, 7.732, 7.74], [6.03, 9.548, 5.249], [9.42, 3.087, 5.999], [0.948, 4.583, 6.953], [9.185, 1.55, 6.558], [3.348, 5.159, 8.136], [5.478, 6.94, 10.333], [7.209, 9.273, 7.584], [2.166, 7.961, 5.845], [7.087, 3.019, 14.53], [10.231, 8.654, 9.075], [7.799, 4.984, 12.948], [1.078, 0.036, 7.321], [4.611, 9.432, 7.428], [5.838, 8.989, 8.382], [5.655, 7.423, 8.771], [8.828, 2.716, 17.35], [0.66, 6.183, 17.189], [1.56, 4.203, 22.829], [2.98, 0.612, 18.94], [8.269, 7.734, 18.984], [3.998, 0.694, 22.878], [9.756, 0.861, 17.365], [8.189, 4.204, 19.298], [1.595, 2.456, 20.872], [5.94, 2.535, 17.098], [1.558, 0.702, 22.825], [6.811, 7.697, 22.829], [0.459, 0.773, 19.191], [5.436, 4.197, 21.355], [0.188, 4.199, 21.353], [8.104, 5.946, 22.453], [0.747, 2.247, 16.977], [7.315, 2.537, 18.733], [3.525, 9.399, 17.161], [1.862, 5.843, 18.79], [2.776, 4.915, 13.192], [4.001, 4.196, 22.879], [5.436, 0.695, 21.356], [9.249, 0.698, 22.881], [3.044, 4.136, 19.114], [1.597, 9.447, 20.871], [8.51, 0.304, 15.853], [9.252, 4.198, 22.879], [4.888, 2.386, 13.13], [0.489, 7.691, 19.282], [9.568, 2.45, 21.063], [4.401, 4.085, 15.37], [5.842, 5.905, 17.26], [8.102, 9.445, 22.454], [9.572, 9.451, 21.065], [4.319, 2.445, 21.066], [7.052, 9.391, 18.842], [3.398, 2.406, 17.311], [6.846, 5.948, 20.87], [9.57, 5.948, 21.06], [2.955, 7.615, 18.814], [4.52, 4.117, 17.66], [5.646, 7.837, 19.079], [10.202, 4.27, 16.857], [8.101, 2.447, 22.456], [4.321, 9.444, 21.063], [6.847, 9.442, 20.872], [6.811, 4.2, 22.826], [1.56, 7.696, 22.823], [4.516, 0.662, 17.5], [1.597, 5.944, 20.867], [9.778, 7.587, 17.598], [8.721, 5.754, 17.283], [4.321, 5.945, 21.063], [0.185, 0.701, 21.356], [5.719, 0.635, 19.175], [3.277, 5.707, 17.218], [5.742, 4.136, 19.226], [1.865, 9.413, 18.714], [1.874, 2.396, 18.743], [9.252, 7.696, 22.875], [8.266, 0.569, 18.728], [0.188, 7.697, 21.351], [5.439, 7.695, 21.356], [2.852, 5.945, 22.451], [2.851, 2.447, 22.454], [4.001, 7.695, 22.879], [7.26, 5.853, 18.763], [2.852, 9.444, 22.453], [6.844, 2.446, 20.873], [6.808, 0.696, 22.826], [4.353, 7.482, 17.332], [2.205, 2.311, 15.199], [3.799, 7.085, 15.279], [0.518, 4.158, 18.942], [5.394, 2.528, 15.036], [6.271, 9.698, 16.956], [4.61, 0.966, 15.394], [2.999, 5.38, 15.112], [7.01, 1.802, 12.289], [9.404, 4.307, 14.969], [4.93, 4.594, 12.448], [4.577, 9.252, 14.382], [7.395, 6.549, 15.271], [1.522, 1.39, 9.902], [1.546, 4.494, 15.623], [0.356, 9.44, 17.309]]}, "structure_after_r2SCAN": {"cell_angstrom": [10.5, 10.5, 28.0], "elements": "O O O Si O Si Si Si O O O O O O Si O Si Si O O O O O O Si O Si O O Si Si Si O Si O O O Si Si O O O O O O O O Si O O O Si O Si O O O O O O Si O Si O Si O Si O Si O Si O O O O O O O Hf O O O O O O Hf Hf Hf O Hf O Hf O O Hf O O O O O O O O O O Hf O O Hf O O O O Hf O Hf Hf O O O O Hf O Hf O O Hf O O O Hf Hf O O Hf Hf Hf Hf O Hf Hf O O Hf Na O O Ti O O Ti Na O Na Na Na Na O O", "tags": "101000111111111001111000110001010101111100111011101011100000001001110000112112112122122211111222121211211222112211112222212112211111212222212221111111111111111", "positions_angstrom": [[5.564, 8.002, 11.45], [4.009, 0.845, 5.715], [9.944, 0.484, 11.952], [4.506, 9.771, 5.83], [3.148, 3.468, 6.183], [2.521, 4.906, 6.779], [3.337, 4.945, 9.726], [8.51, 3.043, 9.164], [4.965, 10.386, 12.246], [8.648, 6.497, 11.102], [8.591, 2.431, 12.819], [9.823, 8.409, 12.327], [1.967, 4.452, 10.455], [7.51, 9.888, 11.882], [4.274, 1.344, 11.774], [4.399, 2.02, 8.075], [7.486, 9.611, 6.022], [5.348, 2.607, 9.294], [2.814, 1.249, 11.26], [5.421, 1.725, 10.642], [6.286, 8.894, 14.305], [7.993, 0.663, 5.88], [10.472, 0.589, 6.265], [8.596, 8.468, 5.607], [6.004, 9.556, 11.333], [6.22, 5.67, 10.741], [9.773, 7.464, 6.163], [3.448, 8.718, 5.119], [9.188, 4.302, 8.293], [6.899, 9.323, 15.682], [3.411, 1.947, 6.778], [7.664, 5.241, 11.301], [0.634, 7.739, 5.274], [9.816, 2.136, 11.799], [2.069, 1.305, 7.436], [7.678, 8.138, 16.466], [0.43, 5.853, 12.114], [9.088, 9.656, 11.549], [1.382, 4.521, 12.018], [8.129, 3.964, 10.548], [2.666, 6.396, 6.071], [0.243, 10.16, 8.66], [8.964, 9.172, 9.987], [4.489, 3.858, 9.953], [0.564, 3.115, 12.28], [9.349, 5.873, 6.09], [5.875, 9.843, 9.742], [10.13, 7.066, 11.428], [0.456, 7.629, 10.119], [8.902, 1.745, 8.159], [6.831, 2.904, 8.786], [9.834, 4.478, 6.804], [3.804, 6.346, 10.403], [7.931, 3.56, 13.794], [9.702, 2.327, 10.22], [1.863, 9.152, 6.959], [10.144, 7.732, 7.74], [6.03, 9.548, 5.249], [9.42, 3.087, 5.999], [0.948, 4.583, 6.953], [9.185, 1.55, 6.558], [3.348, 5.159, 8.136], [5.325, 6.91, 10.29], [7.209, 9.273, 7.584], [2.166, 7.961, 5.845], [6.69, 2.81, 14.49], [10.214, 8.66, 9.075], [7.362, 4.829, 12.876], [1.078, 0.036, 7.321], [4.611, 9.432, 7.428], [5.838, 8.989, 8.382], [5.655, 7.423, 8.771], [8.303, 2.48, 17.191], [0.126, 5.957, 17.037], [1.022, 3.964, 22.652], [2.45, 0.4, 18.783], [7.776, 7.459, 18.943], [3.461, 0.455, 22.702], [9.241, 0.641, 17.197], [7.677, 3.956, 19.133], [1.057, 2.217, 20.695], [5.422, 2.326, 16.972], [1.021, 0.464, 22.648], [6.274, 7.458, 22.653], [-0.073, 0.547, 18.99], [4.899, 3.958, 21.179], [-0.35, 3.961, 21.176], [7.567, 5.707, 22.276], [0.225, 2.032, 16.785], [6.786, 2.286, 18.58], [2.949, 9.199, 17.0], [1.343, 5.625, 18.627], [2.578, 4.784, 13.056], [3.464, 3.957, 22.703], [4.898, 0.456, 21.18], [8.711, 0.46, 22.704], [2.52, 3.92, 18.952], [1.059, 9.209, 20.694], [7.948, 0.077, 15.653], [8.714, 3.959, 22.702], [4.532, 2.324, 13.059], [-0.024, 7.458, 19.112], [9.03, 2.212, 20.886], [3.941, 3.923, 15.284], [5.317, 5.695, 17.11], [7.565, 9.207, 22.278], [9.035, 9.212, 20.889], [3.782, 2.207, 20.889], [6.56, 9.11, 18.67], [2.87, 2.198, 17.139], [6.309, 5.71, 20.693], [9.033, 5.709, 20.883], [2.426, 7.405, 18.667], [3.996, 3.912, 17.512], [5.122, 7.628, 18.894], [9.681, 4.051, 16.718], [7.564, 2.209, 22.279], [3.783, 9.206, 20.886], [6.31, 9.203, 20.696], [6.273, 3.961, 22.649], [1.023, 7.458, 22.646], [3.99, 0.452, 17.344], [1.06, 5.706, 20.69], [9.246, 7.349, 17.505], [8.188, 5.54, 17.124], [3.784, 5.707, 20.886], [-0.352, 0.462, 21.179], [5.2, 0.411, 19.009], [2.756, 5.511, 17.064], [5.233, 3.913, 19.062], [1.34, 9.201, 18.532], [1.352, 2.178, 18.568], [8.715, 7.457, 22.699], [7.743, 0.306, 18.527], [-0.35, 7.458, 21.174], [4.902, 7.456, 21.179], [2.314, 5.706, 22.275], [2.313, 2.208, 22.278], [3.463, 7.456, 22.703], [6.741, 5.596, 18.62], [2.315, 9.205, 22.277], [6.307, 2.207, 20.696], [6.27, 0.458, 22.649], [3.82, 7.285, 17.187], [1.725, 2.156, 15.014], [3.343, 6.941, 15.152], [0.0, 3.929, 18.768], [4.917, 2.385, 14.921], [5.654, 9.549, 16.82], [4.163, 0.792, 15.225], [2.556, 5.222, 14.982], [6.96, 0.617, 13.655], [8.939, 4.159, 14.847], [4.835, 4.452, 12.368], [4.055, 9.052, 14.154], [6.844, 6.26, 15.272], [1.48, 1.97, 9.755], [1.091, 4.328, 15.402], [-0.207, 9.192, 17.137]]}, "run_times": ["melt and quench of 2 cells with the learned potential PET-MAD, 64 runs (159 atoms): 2,550 to 6,234 s each on 4 vCPUs (AMD EPYC, Intel Xeon).", "r²SCAN relaxation, 128 runs (159 atoms): 99 to 938 s each on 16 vCPUs (AMD EPYC, Intel Xeon).", "HSE06 single point, 4 runs (159 atoms): 542 to 815 s each on 16 vCPUs (AMD EPYC, Intel Xeon)."]}